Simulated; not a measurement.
{"formula": "Y2NiIr2", "space_group": "Immm", "property": "orbital make-up of the electronic states", "method": {"name": "r²SCAN, with Löwdin's projections of the states", "program": "our DFT code", "known_error": "In our tests on 61 crystals, our DFT code and VASP agreed within 0.05 eV on a centre and 1 point on a share nine times in ten, but another choice of orbitals often changes a share by 10 to 60% of itself, and typically moves a centre by 0.1 eV, or by 0.3 for an early metal's d and 0.7 for a metal's p."}, "notes": ["Our DFT code projects the states on free atoms' orbitals, made orthogonal by Löwdin's method, and our own script averages over energy, so counts and shares are approximate.", "A shell's centre is the mean energy of the middle 80% of its filled states, over all its element's atoms, and its marks are the means around their 10% and 90% points. Its count includes its share of the bonds, so a formally empty shell has one too.", "Energies are from the Fermi level, and states are counted down to −12 eV, or −17 for Y 4d. A shell may have gaps between its marks, so its centre is a mean and needn't be a level. Weight in a distant band can pull a mark far out, and the centre too.", "Densities of states are of both spins, and are converged to about 5%, except beside narrow peaks and in dips. Those at the Fermi level are averaged over about 0.1 eV, so beside a steep edge they take in its tail.", "The rest of the states lies in shells that aren't named, such as most elements' outer s, or in no orbital, as between the atoms. Most metals' empty p shells aren't projected on, so their neighbours' counts and shares take in part of that weight.", "The d shell of Y is wide enough to take in part of the neighbours' states, so its weight in the filled states and at the Fermi level can be too high.", "These states are calculated without spin–orbit coupling, which would split Ir 5d."], "values": {"filled_shells": {"Y 4d": {"electrons_per_atom": 2.0, "centre_eV": -2.79, "lower_mark_eV": -4.7, "upper_mark_eV": -0.7}, "Ni 3d": {"electrons_per_atom": 8.8, "centre_eV": -1.66, "lower_mark_eV": -3.5, "upper_mark_eV": -0.6}, "Ir 5d": {"electrons_per_atom": 8.1, "centre_eV": -2.81, "lower_mark_eV": -4.3, "upper_mark_eV": -0.8}}, "states_at_the_fermi_level_per_eV_per_atom": 0.55, "mean_states_per_eV_per_atom_in_ranges_from_the_fermi_level": {"−1.5 to 0 eV": 1.24, "−0.3 to 0 eV": 0.53, "0 to 0.3 eV": 0.65, "0 to 1.5 eV": 0.75}, "shares_at_the_fermi_level_percent": {"Ir 5d": 37, "Y 4d": 25, "Ni 3d": 21, "the rest": 16}, "states_at_the_fermi_level_per_eV_per_atom_of_its_element": {"Y 4d": 0.35, "Ni 3d": 0.57, "Ir 5d": 0.52}}, "structure": {"cell": {"a": 4.206, "b": 5.481, "c": 8.292}, "sites": [["Y", "4i", 0, 0, 0.2998], ["Ni", "2b", 0, 0.5, 0.5], ["Ir", "4g", 0, 0.2554, 0]], "relaxed_in": "r²SCAN", "starting_structure": "a calculated one from the Alexandria database"}, "ground_state": {"method": "r²SCAN", "program": "our DFT code", "energy_above_hull_meV_per_atom": 37, "magnetic_order": "none"}, "notes_on_the_results": {"notes": ["Within 1.5 eV of the Fermi level the density of states, per eV and atom and averaged over about 0.1 eV, is highest (2.25) at −0.75 eV. It stays above half of that from −1.03 to −0.53 eV. Within 1.5 eV of the Fermi level it is lowest (0.53) at −0.20 eV."]}, "run_times": {"this_property": ["Our DFT code, r²SCAN single point with density of states (5 atoms, 11×11×11 k-mesh, 20×20×20 k-mesh for the density of states): 30 s on 16 vCPUs (AMD EPYC)."]}}